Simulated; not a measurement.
{"material": "amorphous Ga₇₄Sn₂₆ oxide", "nominal_atomic_percent": {"Ga": 28.14, "O": 61.98, "Sn": 9.89}, "how_its_cells_were_made": "The learned potential PET-MAD-S 1.6 cooled 6 melts of about 100 atoms (starting temperature 3300 to 4100 K) at 72 to 90 K/ps, with its pressure corrected to DFT's, to 45% of their starting temperature, and then to 300 K in a few ps. VASP, in r²SCAN+rVV10 without spin, then relaxed each glass's atoms and volume at 0 K. Springs kept the hot anions from pairing. So fast a quench leaves more disorder than a real glass has, and the composition may really crystallise or unmix.", "cell": "Number 2 of 6. One cell's values scatter about the glass's.", "atoms_in_the_cell": {"Ga": 28, "O": 62, "Sn": 10}, "structure": {"method": "A learned potential's quench, last relaxed in r²SCAN+rVV10 by our DFT code.", "cubic_cell_side_angstrom": 10.586, "positions_angstrom": {"Ga": [[9.78, 5.87, 2.52], [0.07, 8.74, 3.82], [5.05, 8.78, 6.63], [2.92, 5.98, 2.94], [7.79, 0.41, 0.1], [3.22, 6.6, 8.23], [0.94, 5.19, 5.04], [2.17, 2.25, 4.08], [8.05, 7.44, 4.82], [6.82, 5.78, 1.69], [3.31, 3.74, 6.64], [0.13, 0.17, 6.09], [5.79, 0.72, 2.48], [4.38, 3.57, 2.68], [8.16, 6.44, 9.59], [5.71, 4.75, 8.22], [8.92, 5.27, 7.07], [2.52, 8.24, 5.0], [5.74, 2.26, 5.29], [5.94, 3.17, 0.31], [8.9, 3.54, 10.47], [5.58, 8.31, 3.68], [8.02, 0.15, 4.3], [8.84, 2.08, 7.38], [1.33, 3.14, 1.19], [3.21, 9.6, 9.42], [5.72, 5.55, 4.92], [1.16, 6.42, 0.12]], "O": [[4.86, 9.72, 2.54], [2.57, 4.09, 2.23], [9.51, 7.36, 3.63], [5.03, 2.07, 1.5], [6.41, 3.73, 4.4], [6.23, 10.24, 10.02], [4.1, 8.63, 0.19], [0.63, 8.96, 5.69], [6.96, 2.23, 6.91], [4.42, 2.04, 6.52], [7.6, 0.42, 1.97], [5.43, 4.58, 1.38], [7.24, 9.02, 4.29], [10.05, 9.18, 8.53], [9.73, 6.32, 8.64], [1.33, 1.99, 10.17], [8.85, 0.26, 6.04], [9.68, 3.4, 8.78], [1.88, 10.03, 8.12], [1.62, 6.62, 4.14], [7.37, 7.99, 8.7], [4.26, 5.09, 3.83], [8.09, 0.68, 8.65], [4.0, 2.2, 3.91], [4.31, 8.4, 8.29], [10.14, 6.6, 0.93], [9.98, 3.07, 1.28], [10.37, 4.57, 3.75], [8.88, 7.98, 6.42], [2.25, 2.44, 7.57], [5.55, 7.42, 5.56], [7.54, 2.29, 0.03], [3.78, 7.74, 3.53], [4.89, 4.76, 6.55], [1.71, 7.3, 9.18], [1.17, 1.78, 2.58], [1.28, 4.58, 10.47], [4.11, 0.5, 8.62], [2.37, 7.31, 6.68], [1.93, 9.87, 0.23], [6.97, 7.24, 0.53], [7.42, 5.29, 8.14], [7.81, 4.95, 0.08], [6.3, 0.87, 4.27], [5.42, 3.09, 9.11], [10.52, 1.16, 7.71], [1.62, 0.96, 5.36], [1.75, 9.27, 3.34], [6.45, 6.69, 3.32], [0.01, 5.87, 6.41], [4.83, 6.12, 9.14], [9.73, 10.28, 3.52], [6.32, 10.04, 7.06], [3.66, 9.66, 5.76], [7.83, 5.67, 5.41], [8.81, 2.01, 3.83], [9.68, 0.29, 0.39], [2.41, 6.94, 1.42], [2.47, 4.87, 7.94], [8.2, 4.91, 2.59], [9.2, 3.55, 6.22], [2.1, 3.78, 5.2]], "Sn": [[0.37, 7.59, 7.49], [1.15, 3.5, 8.79], [3.02, 8.89, 1.85], [9.77, 1.27, 2.24], [0.51, 0.18, 9.51], [5.98, 1.14, 8.33], [8.45, 3.91, 4.34], [2.98, 0.67, 6.89], [5.74, 8.12, 9.83], [8.22, 9.46, 7.58]]}}, "density": {"method": "The volume that VASP's r²SCAN+rVV10 gave after the learned potential's quench.", "known_error": "It was 4% from the measured density (root mean square) in 45 oxide glasses and dense films.", "g_per_cm3": 5.78}, "thermal_conductivity": {"method": "Calculated by the harmonic theory of Allen and Feldman, in r²SCAN+rVV10 without spin, by our plane-wave PAW DFT code. That relaxed the cell's atoms again at its volume, to 0.003 eV/Å, and found its force constants by perturbation theory, at 500 eV and Γ. They were interpolated to 4×4×4 wavevectors, with the long-ranged forces of the Born charges. A mode's diffusivity sums its couplings to the others by the heat flux, and we gave that sum's delta function a Gaussian's standard deviation of 1.1 meV, which is four spacings of the lower half of the modes. The modes have Bose–Einstein statistics, and the structure is frozen at every temperature. Anharmonicity, the long free paths of sound waves, any electrons' heat and a film's interfaces are left out.", "known_error": "It usually reads low, and it failed its check on films. For about 55 bulk oxide glasses at room temperature, it gave a median 0.8 of the measured value, and 0.65 to 1.1 for eight in ten. About a quarter of those were measured as diffusivities, which we multiplied by our own heat capacities. For 19 oxide and nitride films the median was 0.8 too, but that range was 0.5 to 1.6, and it predicted the changes between one laboratory's films no better than assuming none. In–Zn and In–Ga–Zn oxides read 0.45 to 0.75, and no oxide of Hf or Zr could be checked. Other temperatures are nearly unchecked, and the cold values can be much lower still, as Si₃N₄'s was at 100 K.", "at_300_k_w_per_m_k": 0.905, "along_x_y_and_z_at_300_k_w_per_m_k": [0.941, 0.878, 0.898], "by_temperature_w_per_m_k": {"100 K": 0.47, "150 K": 0.645, "200 K": 0.764, "250 K": 0.847, "300 K": 0.905, "400 K": 0.978, "500 K": 1.02, "600 K": 1.04}}, "dielectric_response": {"method": "Perturbation theory in r²SCAN+rVV10 by our DFT code, on a shifted 2×2×2 mesh, with the ions' part from the harmonic modes at Γ. One soft mode can dominate that part in a cell.", "known_error": "These weren't themselves checked against measurements. In 356 oxide cells both constants were a median 2% above those of a method in VASP, whose static constant erred by about 25% against measured oxides. That one was 1.6 to 1.8 times too high for five of nine films with much La or Zr, and only 0.4 to 0.6 of the four highest measured constants, those of Nb₂O₅, SrTa₂O₆, LaLuO₃ and a bismuth borate.", "electronic_dielectric_constant": 3.86, "static_dielectric_constant": 13.8, "mean_born_charges_e": {"Ga": 3.03, "O": -2.03, "Sn": 4.13}}, "run_times": ["r²SCAN+rVV10 relaxation, perturbation theory with a field and Allen–Feldman sums in our DFT code (100 atoms): 562 s on 16 vCPUs (AMD EPYC)."]}